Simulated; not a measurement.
{"formula": "CsTi3Bi5", "space_group": "P6/mmm", "property": "relaxed structure and ground state", "method": {"name": "SCAN", "program": "VASP 6.6.1", "in_general": "The crystal is relaxed with density functional theory in VASP, a plane-wave PAW code, using SCAN, a meta-GGA functional, with spin. DFT starts from a learned potential's guess (PET-MAD or PET-OMat) where that lies near the starting structure, and from the starting structure too where the guess goes far. A few collinear magnetic orders are tried wherever a moment survives, and the relaxation keeps the starting symmetry unless such an order lowers it. All this is at 0 K, for perfectly ordered crystals, without zero-point energy, spin–orbit coupling, a Hubbard U or long-range dispersion forces. VASP gives the energies, forces and stresses, and our own optimiser moves the atoms and the cell, with the stress corrected for the finite cutoff."}, "values": {"volume_Å3_per_atom": 30.96, "density_g_per_cm3": 7.88, "formation_energy_eV_per_atom": -0.387, "band_gap_eV": 0.0, "magnetic_order": "none"}, "structure": {"cell": {"a": 5.762, "c": 9.69}, "sites": [["Cs", "1a", 0, 0, 0], ["Ti", "3g", 0.5, 0, 0.5], ["Bi", "1b", 0, 0, 0.5], ["Bi", "4h", "1/3", "2/3", 0.2491]], "relaxed_in": "SCAN", "starting_structure": "a calculated one from the Open Quantum Materials Database", "before_relaxation": {"space_group": "P6/mmm", "cell": {"a": 5.799, "c": 9.372}, "sites": [["Cs", "1a", 0, 0, 0], ["Ti", "3g", 0.5, 0, 0.5], ["Bi", "1b", 0, 0, 0.5], ["Bi", "4h", "1/3", "2/3", 0.2387]]}}, "notes_on_the_results": {"notes": ["Relaxed CsTi₃Bi₅: space group P6/mmm, 9 atoms in the primitive cell, 30.96 Å³ per atom, 7.88 g/cm³", "Neighbours: Cs has 12 Bi at 4.11 Å [2 more Bi at 4.84 Å]. Ti has 4 Ti at 2.88 Å and 6 Bi (2 at 2.88 and 4 at 2.95 Å). Bi1 has 6 Ti at 2.88 Å. Bi2 has 3 Ti at 2.95 Å, 3 Bi at 3.33 Å and 3 Cs at 4.11 Å.", "Formation energy: −0.387 eV per atom, from bcc Cs (space group Im-3m), ω-Ti (space group P6/mmm, ferrimagnetic in SCAN, unlike the real metal; SCAN puts this form 27 meV per atom lower than hcp Ti) and rhombohedral Bi (space group R-3m).", "Magnetism: no moments. No lower state came from starting with parallel spins.", "Band gap (SCAN): none, so it is a metal. The density of states at the Fermi level, averaged over about 0.1 eV, is 0.61 per eV per atom."]}, "run_times": {"this_calculation": ["The learned potential PET-MAD, first guess at the structure, which DFT may not use (9 atoms): 19 s on 4 vCPUs (AMD EPYC).", "VASP, SCAN single point, 4 runs (9 atoms): from 4.4 min (144 k-points, light settings) to 11 min (144 k-points, spin-polarised, light settings) on 4 vCPUs (Intel Xeon), summing to 27 min.", "The learned potential PET-OMat, finite-difference Hessian to precondition DFT's relaxation, 2 runs (9 atoms): 7 to 8 s each on 4 vCPUs (Intel Xeon).", "VASP, SCAN relaxation, 2 runs (9 atoms): 4.2 min (75 k-points, 4 steps) and 8.3 min (196 k-points, 3 steps) on 16 vCPUs (AMD EPYC).", "VASP, SCAN single point with band energies (9 atoms, 196 k-points, bands at 60 k-points): 5.9 min on 16 vCPUs (AMD EPYC).", "Together these used 6.8 vCPU-hours."]}}